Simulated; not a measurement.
{"formula": "MgZn2Ti3O8", "space_group": "C2/m", "property": "orbital make-up of the electronic states", "method": {"name": "r²SCAN+U (U = 1.4 eV on Ti), with Löwdin's projections of the states", "program": "our DFT code", "known_error": "In our tests on eleven compounds of Cr to Ni, VASP's U, which acts on other orbitals than our DFT code's, gave the d states 1 to 9 points more of the valence edge, in one made the lowest empty state another band's, and moved the d states' centre up by up to 0.4 eV and the anion's p down by up to 0.6 in the five where those were compared, while another choice of orbitals often changes a share by 10 to 60% of itself."}, "notes": ["Our DFT code projects the states on free atoms' orbitals, made orthogonal by Löwdin's method, and our own script averages over energy, so counts and shares are approximate.", "A shell's centre is the mean energy of the middle 80% of its filled states, over all its element's atoms, and its marks are the means around their 10% and 90% points. Its count includes its share of the bonds, so a formally empty shell has one too.", "What a shell has below the lowest energy that is counted, as in the 2s bands of N, O and F, is left out, so its count can be short.", "In our tests against measurement (in arXiv:1505.05245 and arXiv:2007.11150), r²SCAN put the d states of Zn and Cd 1.6 to 3.2 eV too high.", "Energies are from the valence-band top, and states are counted down to −12 eV, or −17 for Zn 3d. A shell may have gaps between its marks, so its centre is a mean and needn't be a level. Weight in a distant band can pull a mark far out, and the centre too.", "The U lowers the filled states of the shell that it acts on and raises the empty ones, so these figures depend on its size.", "The shares of the highest filled and the lowest empty state are means over any states that are degenerate with them. Those within 0.3 eV can differ, since a flatter band nearby can outweigh that state.", "The rest of the states lies in shells that aren't named, such as most elements' outer s, or in no orbital, as between the atoms. Most metals' empty p shells aren't projected on, so their neighbours' counts and shares take in part of that weight.", "The remaining notes are on the crystal's structure and ground state.", "r²SCAN+U can choose the wrong magnetic order, or give one to a crystal that really has none.", "A U can give moments to a compound with one d electron that really has none, as it does the metal SrVO₃, and VO₂, whose ions really pair.", "With a U, an order of the d orbitals can distort a crystal far more than it really does."], "caution": "The crystal's structure or ground state is in some doubt; see the notes after the results.", "structure": {"cell": {"a": 10.315, "b": 6.004, "c": 5.97, "beta": 124.6}, "sites": [["Mg", "2a", 0, 0, 0], ["Zn", "4i", 0.3775, 0, 0.1325], ["Ti", "2c", 0, 0, 0.5], ["Ti", "4f", 0.25, 0.25, 0.5], ["O", "4i", 0.2374, 0, 0.7284], ["O", "4i", 0.2444, 0, 0.2756], ["O", "8j", 0.0066, 0.2275, 0.2668]], "relaxed_in": "r²SCAN+U (U = 1.4 eV on Ti)", "starting_structure": "a calculated one from the Materials Project"}, "values": {"filled_shells": {"Zn 3d": {"electrons_per_atom": 9.9, "centre_eV": -6.8, "lower_mark_eV": -7.6, "upper_mark_eV": -4.4}, "Ti 3d": {"electrons_per_atom": 2.1, "centre_eV": -4.28, "lower_mark_eV": -7.4, "upper_mark_eV": -0.1}, "O 2p": {"electrons_per_atom": 5.2, "centre_eV": -5.09, "lower_mark_eV": -7.4, "upper_mark_eV": -3.4}}, "shares_within_0.3_eV_of_the_valence_band_top_percent": {"Ti 3d": 80, "O 2p": 16, "the rest": 4}, "shares_within_0.3_eV_of_the_conduction_band_bottom_percent": {"Ti 3d": 81, "O 2p": 10, "the rest": 9}, "shares_of_the_highest_filled_state_percent": {"Ti 3d": 73, "O 2p": 22, "Zn 3d": 1, "the rest": 4}, "shares_of_the_lowest_empty_state_percent": {"Ti 3d": 81, "O 2p": 9, "the rest": 10}}, "ground_state": {"method": "r²SCAN+U", "program": "our DFT code", "energy_above_hull_meV_per_atom": 32, "magnetic_order": "antiferromagnetic"}, "notes_on_the_results": {"notes": ["The remaining notes are on the crystal's structure and ground state.", "The crystal's relaxation began in space group R-3m with 14 atoms in the primitive cell, and didn't keep that symmetry.", "Learned potentials relaxed some other structures of this formula and put them higher, and DFT didn't calculate them, so one may still be lower.", "The electrons with a U may settle in several states, and this is the lowest that a search found in this cell."]}, "run_times": {"this_property": ["Our DFT code, r²SCAN+U single point with density of states (28 atoms, 100 k-points, 630-point k-mesh for the density of states, spin-polarised): 2.2 min on 16 vCPUs (AMD EPYC)."]}}